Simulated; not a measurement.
{"formula": "TiSiO4", "space_group": "F-43m", "property": "point defect", "of": {"defect": "Al on Ti's site"}, "method": {"name": "HSE06 supercell at one k-point, with the atoms held where r²SCAN left them after a search in PBEsol, and corrected for its size", "program": "VASP 6.6.1, with our DFT code for the band gap and the permittivities, and pydefect 0.10.1 for the correction", "known_error": "Only two deep acceptors' levels were checked, which were 0.06 and 0.13 eV deeper than measured; it binds localised holes less deeply than our study in r²SCAN, by up to 2 eV in the widest gaps."}, "notes": ["Charges from +1 to −1 were calculated, in a supercell of 48 atoms whose images lie 11.2 Å apart. There, at one mean-value k-point, away from Γ, VASP relaxed nine defect structures with PBEsol, and then, with r²SCAN, the best at each charge that the defect held. A relaxation stops, often at its first step in the second functional, once it is predicted to gain under 4 meV more in the first or 8 meV in the second, and that gain is counted. One that runs out of steps may have up to 50 meV left. The size correction (after Kumagai and Oba) uses a static permittivity of 4.7.", "Only the nearest neighbours are listed, so longer bonds may be left out.", "In such a compound of Ti, HSE06's gap may be too wide as well as too narrow, and the levels' depths err with it.", "The remaining notes are on the crystal's structure and ground state.", "In a wide-gap oxide of Ti, V, Nb, Ta, Mo or W, the gap in r²SCAN is typically 0 to 15% below the measured edge of absorption, by our tests."], "structure": {"cell": {"a": 7.89}, "sites": [["Ti", "4a", 0, 0, 0], ["Si", "4c", 0.25, 0.25, 0.25], ["O", "16e", 0.1316, 0.1316, 0.1316]], "relaxed_in": "r²SCAN", "starting_structure": "a calculated one from the Alexandria database"}, "values": {"host_band_gap_eV": 5.86, "stable_charges": [0, -1], "further_charges_may_be_stable": true, "transition_levels": [{"charges": "0/-1", "above_valence_band_eV": 1.06, "below_conduction_band_eV": 4.79}]}, "ground_state": {"method": "r²SCAN", "program": "our DFT code", "energy_above_hull_meV_per_atom": 85, "magnetic_order": "none"}, "notes_on_the_results": {"notes": ["VASP then ran HSE06 on two of the defect's structures and on the perfect cell, with the atoms held. Those are the states that were stable in r²SCAN or might become so, and the hybrid hasn't tested any other charge. The valence-band top is the perfect cell's highest level, moved by r²SCAN's step from its k-point to the true top, and the gap of 5.9 eV is HSE06's by our DFT code.", "As the Fermi level rises through the gap, the defect's charge goes from 0 to −1. (0/−1) lies 1.06 eV above the valence-band top and 4.79 eV below the conduction-band bottom. No positive state was found to be stable in the gap (but no starting structure put a second hole into the first one's distortion).", "Counting from the valence-band top, the study from r²SCAN's energies, in the same gap, has (0/−1) at 2.13 eV. That study's energy at a charge of 0 isn't plain r²SCAN's, whose self-interaction tends to spread a carrier. The trapped hole's energy is taken from its orbital, as calculated in the same structure without that carrier.", "At a charge of −1, it has 4 O at 1.75 Å, where Ti had 4 O at 1.80 Å. At a charge of 0, with one unpaired electron and 66% of the atoms' spin on one O, it has 4 O at 1.71 to 1.87 Å, where Ti had 4 O at 1.80 Å.", "With self-interaction taken out, the study in r²SCAN traps a hole 2.13 eV from the valence-band top, at a charge of 0. Methods can differ by half an eV or more on such a carrier, even on one structure."]}, "run_times": {"this_property": ["Our DFT code, r²SCAN single point (6 atoms, 4×4×4 k-mesh): 4 s on 4 vCPUs (AMD EPYC).", "Our DFT code, HSE06 single point (6 atoms, 4×4×4 k-mesh): 13 s on 16 vCPUs (AMD EPYC).", "Our DFT code, r²SCAN single point with band energies (6 atoms, 6×6×6 k-mesh, bands at 4 k-points): 5 s on 4 vCPUs (AMD EPYC).", "Our DFT code, r²SCAN DFPT Γ-point phonons, permittivity and Born charges with their ground state (6 atoms, 4×4×4 k-mesh, further k-points of its own for the field's response): 20 s on 4 vCPUs (AMD EPYC).", "pydefect, finite-size charge corrections, 15 runs: 2 to 3 s each on 4 vCPUs (AMD EPYC), summing to 33 s.", "Its runs, timed or not, include those on the perfect crystal, and the semilocal search for the defect's structures."]}}